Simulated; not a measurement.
{"formula": "MgS", "space_group": "F-43m", "property": "an insulator's quasiparticle gap, with spin–orbit coupling", "method": {"name": "G₀W₀ with spin–orbit coupling, starting from the crystal as relaxed in r²SCAN", "program": "dft", "run_in": "G₀W₀ from r²SCAN", "as_run": ["G₀W₀ from r²SCAN, by the DFT code, on the structure that r²SCAN relaxed in the DFT code, with the screening's full dependence on frequency and without phonons."], "in_general": "One step of many-body perturbation theory corrects the band edges, usually r²SCAN's. With elements beyond Ni, each then moves as spin–orbit coupling moves it in r²SCAN. Excitons and phonons are left out. On 23 heavy-atom crystals it missed measured gaps by 0.2 eV on average and 0.9 at worst, mostly too wide. Beyond those, CsF's was 0.8 too narrow. Copper's filled d levels make gaps about 1 eV too narrow, probably partly because our basis is incomplete. The DFT code calculates the quasiparticle levels, and r²SCAN's with and without the coupling. Our own scripts extrapolate the first in plane waves and k-points, interpolate them onto the crystal's denser bands, and add the coupling's effect.", "caveats": ["No parameter was fitted to measurement, but r²SCAN is G₀W₀'s usual start here because it came nearest to measured gaps in tests, which may have included this crystal."]}, "notes": ["G₀W₀ from r²SCAN, by the DFT code, on the structure that r²SCAN relaxed in the DFT code, with the screening's full dependence on frequency and without phonons."], "structure": {"cell": {"a": 5.663}, "sites": [["Mg", "4a", 0, 0, 0], ["S", "4c", 0.25, 0.25, 0.25]], "relaxed_in": "r²SCAN", "starting_structure": "a calculated one from the Open Quantum Materials Database"}, "values": {"band_gap_by_G₀W₀_in_eV": 5.55, "least_direct_gap_by_G₀W₀_in_eV": 5.55, "excess_of_the_least_direct_gap_over_the_band_gap_by_G₀W₀_in_eV": 0}, "notes_on_the_results": {"notes": ["Band gap by G₀W₀: 5.55 eV, direct, at Γ. No atom is heavy enough for spin–orbit coupling to matter, so it wasn't calculated.", "In r²SCAN, G₀W₀'s two edge states lie 4.14 eV apart. With bare exact exchange in place of r²SCAN's exchange and correlation they would lie 10.7 eV apart, so screening takes back 5.2 eV. The quasiparticles' weights Z are 0.79 at the top and 0.83 at the bottom.", "Convergence: 128 k-points, with the screening and the empty bands cut off at 100 eV, give an unconverged 5.33 eV. Extrapolating the mesh, from 64 and 128 points, changes that by +0.01 eV. Extrapolating the basis, by runs with harder PAW files and cutoffs of up to 600 eV on a coarser mesh, changes it by +0.21 eV. The numerical error is about ±0.05 eV, mostly from the basis."], "on_the_method": {"caveats": ["The numerical error is about ±0.05 eV, mostly from the basis."], "uncertainty_of_the_calculation": {"band gap": "0.05 eV"}}}, "run_times": {"this_calculation": ["G₀W₀@r²SCAN quasiparticle energies with their ground state, 6 runs (2 atoms): from 4 s (2×2×2 k-mesh, 111 bands, 100 eV screening cutoff) to 23 s (2×2×2 k-mesh, 1,523 bands, 600 eV screening cutoff) on 4 vCPUs (Intel Xeon), summing to 56 s.", "r²SCAN single point with band energies (2 atoms, 6×6×6 k-mesh, bands at 9 k-points): 5 s on 4 vCPUs (Intel Xeon Platinum 8259CL).", "Together these used 4.1 vCPU-minutes."]}}